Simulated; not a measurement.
{"formula": "FeAl", "space_group": "P4/mmm", "property": "the elastic constants, and the bulk, shear and Young's moduli", "method": {"name": "small strains, starting from the crystal as relaxed in MS2", "program": "VASP 6.6.1", "run_in": "MS2", "as_run": ["VASP strained the relaxed crystal, in MS2."], "in_general": "The cell is strained slightly along each independent direction, its atoms are relaxed, and the elastic constants are read from the stresses, in the ground state's own method and magnetic order. The moduli are Hill's means for a dense polycrystal at 0 K. They say how a perfect crystal gives at first, and nothing of when it yields or breaks. Our DFT code, VASP or ABINIT gives the forces and stresses, and our own scripts fit the constants to them. Outside our DFT code they also relax the atoms, and they correct VASP's stress for its cutoff."}, "notes": ["VASP strained the relaxed crystal, in MS2."], "structure": {"cell": {"a": 2.932, "c": 2.732}, "sites": [["Fe", "1a", 0, 0, 0], ["Al", "1d", 0.5, 0.5, 0.5]], "relaxed_in": "MS2", "starting_structure": "a measured one from the Crystallography Open Database"}, "values": {"bulk_modulus_in_GPa": null, "shear_modulus_in_GPa": null, "Young's_modulus_in_GPa": null}, "notes_on_the_results": {"notes": ["Stiffness: no result. A strained cell's calculation didn't finish."]}, "run_times": {"this_calculation": ["The learned potential PET-OMat, finite-difference Hessian to precondition DFT's relaxation (4 atoms): 1 s on 4 vCPUs (AMD EPYC).", "VASP, MS2 relaxation in a fixed cell for the elastic constants, unfinished (4 atoms, 8,748 k-points, spin-polarised): 5.0 h on 32 vCPUs (AMD EPYC).", "Together these used 160 vCPU-hours."]}}